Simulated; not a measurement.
{"formula": "YCuSnSeS2", "space_group": "Cmcm", "property": "Seebeck coefficient against doping and temperature", "of": {"carriers": "electrons"}, "method": {"name": "Boltzmann equation at a constant relaxation time, on HSE06's bands with spin–orbit coupling, as our own script fitted them to its levels and r²SCAN's", "program": "The DFT code and BoltzTraP2 26.3.1", "known_error": "In our only tests with gaps over 1 eV in r²SCAN, on three oxides and TiCoSb, whose gaps reach 2.2 eV, it fell short of all 14 measured coefficients, typically by a third."}, "notes": ["BoltzTraP2 interpolated the bands from 359 k-points that symmetry leaves distinct, and misses further points near the edges by about 2 meV.", "Each mass is that of one parabolic band with as many electrons and the same conductivity or Seebeck coefficient.", "The values without an axis are for grains of all orientations side by side.", "While one sign of carrier conducts, the coefficient depends on how the relaxation time changes with energy, and not on its length. The second set of values has scattering in proportion to the density of states, which in doped crystals missed measurements by more, nearly always falling short, and sometimes had the wrong sign.", "The highest power factor is sought among the dopings of 10¹⁷ to 10²¹ per cm³ that give the coefficient the carriers' own sign, and leave the Fermi level within 0.5 eV of the gap.", "Doping only moves the Fermi level in the static crystal's bands, which is crude at 10²¹ per cm³. Phonon drag and polarons are left out, and whether the crystal can be so doped or so heated isn't calculated.", "The remaining notes are on the crystal's structure and ground state.", "r²SCAN puts Cu's and Ag's filled d levels too high, so such a compound's gap is typically 0.6 to 1.1 eV too narrow, and can close."], "caution": "Some of these results are doubtful; see the notes after them.", "structure": {"cell": {"a": 3.921, "b": 13.015, "c": 10.552}, "sites": [["Y", "4a", 0, 0, 0], ["Cu", "4c", 0, 0.469, 0.25], ["Sn", "4c", 0, 0.7706, 0.25], ["Se", "4c", 0, 0.0882, 0.25], ["S", "8f", 0, 0.3652, 0.0737]], "relaxed_in": "r²SCAN", "starting_structure": "a calculated one from the Open Quantum Materials Database"}, "values": {"net_doping_per_cm3": [1e+18, 1e+19, 1e+20, 1e+21], "seebeck_coefficient_microvolt_per_K": {"300 K": [-554, -357, -170, -32], "600 K": [-632, -434, -239, -72], "900 K": [-677, -479, -282, -107]}, "seebeck_coefficient_with_scattering_by_density_of_states_microvolt_per_K": {"300 K": [-497, -302, -133, -23], "600 K": [-593, -396, -205, -44], "900 K": [-640, -442, -246, -69]}, "seebeck_coefficient_by_axis_microvolt_per_K": {"a": {"300 K": [-551, -355, -170, -33], "600 K": [-632, -434, -239, -69], "900 K": [-675, -477, -280, -100]}, "b": {"300 K": [-569, -371, -179, -38], "600 K": [-643, -445, -249, -79], "900 K": [-688, -490, -293, -115]}, "c": {"300 K": [-535, -338, -152, 2], "600 K": [-604, -406, -210, -54], "900 K": [-650, -452, -256, -105]}}, "conductivity_over_relaxation_time_1e18_per_ohm_m_s": {"300 K": [0.05, 0.5, 4.9, 38], "600 K": [0.046, 0.46, 4.5, 37], "900 K": [0.042, 0.42, 4.2, 36]}, "conductivity_over_relaxation_time_by_axis_1e18_per_ohm_m_s": {"a": {"300 K": [0.072, 0.72, 7.0, 56], "600 K": [0.066, 0.66, 6.4, 54], "900 K": [0.06, 0.6, 5.9, 50]}, "b": {"300 K": [0.051, 0.51, 5.3, 48], "600 K": [0.052, 0.52, 5.2, 47], "900 K": [0.05, 0.5, 5.0, 46]}, "c": {"300 K": [0.027, 0.27, 2.5, 10], "600 K": [0.021, 0.21, 1.9, 10], "900 K": [0.017, 0.17, 1.6, 11]}}, "undoped_seebeck_coefficient_microvolt_per_K": {"900 K": -335}, "undoped_seebeck_coefficient_with_scattering_by_density_of_states_microvolt_per_K": {"900 K": -633}, "undoped_seebeck_coefficient_by_axis_microvolt_per_K": {"a": {"900 K": -231}, "b": {"900 K": -486}, "c": {"900 K": -327}}, "undoped_conductivity_over_relaxation_time_1e18_per_ohm_m_s": {"900 K": 0.00051}, "undoped_conductivity_over_relaxation_time_by_axis_1e18_per_ohm_m_s": {"a": {"900 K": 0.00078}, "b": {"900 K": 0.00055}, "c": {"900 K": 0.0002}}, "undoped_carriers_of_each_sign_per_cm3": {"900 K": 8100000000000000.0}, "fermi_level_above_the_conduction_band_bottom_eV": {"300 K": [-0.1, -0.04, 0.04, 0.23], "600 K": [-0.26, -0.14, -0.01, 0.22], "900 K": [-0.43, -0.25, -0.06, 0.2]}, "conductivity_mass_in_electron_masses": {"300 K": [0.56, 0.57, 0.57, 0.74], "600 K": [0.61, 0.61, 0.62, 0.76], "900 K": [0.67, 0.67, 0.68, 0.79]}, "seebeck_mass_in_electron_masses": {"300 K": [1.6, 1.6, 1.6, 1.1], "600 K": [1.5, 1.5, 1.4, 1.2], "900 K": [1.4, 1.4, 1.4, 1.3]}, "highest_power_factor_over_relaxation_time_1e10_W_per_m_K2_s": {"300 K": 14, "600 K": 30, "900 K": 46}, "doping_at_that_power_factor_per_cm3": {"300 K": 1e+20, "600 K": 3e+20, "900 K": 4e+20}, "seebeck_coefficient_at_that_power_factor_microvolt_per_K": {"300 K": -153, "600 K": -164, "900 K": -164}, "gap_of_these_bands_eV": 1.69}, "ground_state": {"method": "r²SCAN", "program": "dft", "energy_above_hull_meV_per_atom": 81, "magnetic_order": "none"}, "notes_on_the_results": {"notes": ["The bands are r²SCAN's, corrected by a fit to HSE06's own levels at 51 k-points. Near the edges the fit misses a point that is left out of it by about 10 meV, on average.", "The bands have a gap of 1.69 eV, against a gap of 1.21 eV in r²SCAN with spin–orbit coupling.", "Within 0.3 eV of their bottom, the conduction bands have minima at a point near k = (0.36, 0.99, 0) (2 valleys) and at a point near k = (0.34, 0.99, 0.5) (2 valleys, 0.26 eV higher). Here k is in the reciprocal axes of the conventional cell. Near the valence band's top the fit misses one of HSE06's own levels by 93 meV. Valleys with a barrier of under 15 meV between them count as one.", "The undoped values hang on the gap, and the coefficient above all on the assumption that electrons and holes have the same relaxation time. At 900 K they hold only for a perfect crystal, since a real one's defects can outnumber so few carriers. At 900 K the coefficient can be tens of μV/K off, since the sums count no state over 18 kT from the Fermi level. At 300 and 600 K the gap is too wide for the sums to give them."]}, "run_times": {"this_property": ["r²SCAN+SOC single point with band energies, 8 runs (12 atoms, 48 k-points): from 10 s (bands at 40 k-points) to 45 s (bands at 60 k-points) on 16 vCPUs, summing to 3.2 min.", "Gaussian-process model of a hybrid's correction to the bands, 4 runs: 1 to 2 s each on 4 vCPUs (AMD EPYC), summing to 7 s.", "HSE06+SOC single point with band energies, 4 runs (12 atoms, 20 k-points, light settings): from 90 s (bands at 9 k-points) to 3.5 min (bands at 12 k-points) on 16 vCPUs (Intel Xeon), summing to 9.8 min.", "BoltzTraP2, band interpolation and Boltzmann transport (12 atoms, 10 bands, 359 irreducible k-points): 6 s on 4 vCPUs (AMD EPYC).", "BoltzTraP2, band interpolation and search for valleys (12 atoms, 10 bands, 359 irreducible k-points): 3 s on 4 vCPUs (AMD EPYC).", "Together these used 3.5 vCPU-hours."]}}